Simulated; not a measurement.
{"film": "amorphous Ga–Zn oxide (Ga:Zn = 1:1)", "defect": "an oxygen vacancy", "method": "Plane-wave PAW DFT in VASP 6.6.1, with the potentials In_d, Ga_d_GW, Zn, O and H, at 450 eV, in a periodic amorphous cell of about 72 metal atoms, made self-consistent at the one k-point (¼, ¼, ¼). Each run begins with a rough one in PBEsol, which in a charged cell gives a BRMIX warning, as it starts from neutral atoms. Every run is a single point at a structure that r²SCAN relaxed in our DFT code, in a cell that a learned potential had quenched. A defect's structure is a minimum from a search about one site. It needn't be the lowest there, nor its charge the stable one. The cell has one defect for about 100 O, and a uniform background cancels any charge. Its O are matched to the perfect film's by the least movement, which also names any vacant site, and a distance from the defect is from the nearest of that site and its H. r²SCAN and LAK are meta-GGAs, and HSE06 is a screened hybrid. A hyperfine coupling, as ESR or ENDOR sees it, is between the cell's one unpaired electron and a nucleus, with the atoms at rest, scalar relativity and no spin–orbit coupling. It has an isotropic (Fermi contact) part and a dipolar one, and its principal values include both. The core's polarisation is included for O, and left out for the metals. The nuclear g-factors are 5.586 for ¹H, −0.758 for ¹⁷O, 1.231 for ¹¹⁵In, 1.344 for ⁶⁹Ga and 0.350 for ⁶⁷Zn, from PySCF's table. An atom's spin is that within its own sphere, so the atoms' spins add up to less than one, and H's small sphere holds only about 37% of a neutral H atom's. The spread is the share of the atoms over which the spin lies, by the participation ratio of their spins' sizes. The pattern's standard deviation is that in field of all the ESR lines together, resolved splittings included, from the couplings of all the cell's In, Ga and H, taken as those isotopes, over all directions, at a g of 2 and in a much greater field. It isn't one line's width, and where one nucleus gives most of it, ESR may see separate lines. In, Ga and Zn count as bonded to O within 2.65, 2.35 and 2.5 Å, and to H within 2.45, 2.2 and 2.25, and H to O within 1.3.", "film's_making": "The film is modelled by 8 cubic, periodic and stoichiometric cells of 162 atoms, with no surface and no hydrogen of their own. A learned potential cooled each from a melt, at 10 K/ps from 1,900 to 700 K, at no pressure. r²SCAN relaxed the cells to zero pressure, though a cube keeps a shear stress of about 1 GPa, and aged them: it put a vacancy (neutral, and +2) or a proton at each O, or a hydride beside each metal atom, relaxed, undid that and relaxed again, and kept any form that was over 0.04 eV lower with no O–O or metal–metal bond. A wider search can still find lower ones. A sputtered or ALD film isn't made so, and its structure may differ.", "known_errors": "Such a form is almost never the stable one, and many sites have none. Of about 2,100, 99% lay over the mean of the two neighbouring charges in HSE06, and a neutral H atom by 1.7 to 3.2 eV. In eight small radicals in r²SCAN, each element's largest principal values were on average within 3% of those of PySCF with all electrons. In another, whose spin lies in a p orbital of O, r²SCAN's isotropic part there was 50% too large, and HSE06's 4%. At a Zn with spin in its d shell, the core's term that is left out can exceed the isotropic coupling. In six defects' cells in r²SCAN, four k-points moved the largest isotropic coupling by at most 3%, though in three the gap closed, so a larger cell, which wasn't tried, might not hold the electron so. LAK's and HSE06's values are at r²SCAN's structure, and would differ at their own. No second code has repeated a film.", "lab_check": "Against the largest principal values at ten nuclei, of interstitial Zn in ZnSe, H in CaF₂, muonium in MgO and the radicals ZnH, GaO and InO, HSE06's median miss was 5%, with eight within 30%, which passes our bars of 15% and three quarters. r²SCAN's was 5%, and LAK's 6%. But the only Ga and In among them, in GaO and InO, were 46 and 68% too small in HSE06, 30 and 44% in r²SCAN, and 10 and 12% in LAK. We found no measured coupling of a vacancy, or in a film.", "series": "Hyperfine couplings: oxygen vacancies in amorphous Ga–Zn oxide (Ga:Zn = 1:1)", "cell": {"name": "cell 3, site 78", "atoms_with_no_defect": "Ga36 Zn36 O90", "side_Å": 12.71, "film's_density_g/cm³": 5.17}, "charge": "+1", "metals_about_the_vacant_site_in_the_perfect_film": "GaZn2", "atoms_within_4_Å_of_the_defect_or_described_below,_by_their_numbers_in_this_cell,_xyz_in_Å": "the vacant site: 0.00 0.00 0.00; Ga 19: -0.71 1.51 -0.23; Zn 46: 1.39 -0.71 -1.31; Zn 56: -1.52 -1.10 1.04; O 114: -0.63 -0.45 2.67; O 98: -1.01 2.17 1.60; Zn 69: 0.49 1.15 2.61; O 105: 1.89 1.75 1.40; O 104: -2.31 1.50 -1.14; O 121: 0.24 2.94 -0.87; O 94: 2.28 -2.09 -0.45; O 155: -1.54 -2.76 0.22; O 128: 2.24 0.84 -2.21; O 90: 0.58 -0.94 -3.09; O 86: -3.05 0.10 1.22; Zn 47: 1.85 3.28 0.22; Ga 2: -2.76 1.72 2.06; Ga 20: 3.53 1.00 1.50; Ga 15: -0.75 4.46 -1.15", "electrons": "one more than O²⁻, OH⁻, H⁻ and H₂ need", "spin's_spread": {"r²SCAN": 0.037, "LAK": 0.038, "HSE06": 0.03}, "atom_with_the_most_spin_in_its_sphere": {"r²SCAN": "Ga 19", "LAK": "Ga 19", "HSE06": "Ga 19"}, "nuclei,_which_are_any_H_and_the_atoms_with_the_most_spin_or_contact_density": [{"nucleus": "⁶⁹Ga of atom 19", "neighbours": "O at 1.83, 1.84 and 1.96 Å; nearest metal Zn at 3.01 Å", "from_the_defect_Å": 1.69, "in_the_perfect_film": "O at 1.79, 1.82, 1.83 and 1.96 Å; nearest metal Zn at 2.99 Å", "moved_from_there_Å": 0.12, "spin_in_s,_p_and_d": {"r²SCAN": "0.117 0.116 0.004", "LAK": "0.118 0.112 0.003", "HSE06": "0.122 0.121 0.007"}, "isotropic_coupling_MHz": {"r²SCAN": 2257, "LAK": 2314, "HSE06": 2324}, "principal_values_MHz": {"r²SCAN": [2184, 2185, 2403], "LAK": [2237, 2238, 2466], "HSE06": [2246, 2248, 2476]}}, {"nucleus": "¹⁷O of atom 104", "neighbours_(and_how_many_O_each_metal_has)": "Ga at 1.84 Å (3 O), Ga at 1.84 Å (4 O), Zn at 1.98 Å (4 O)", "from_the_defect_Å": 2.98, "in_the_perfect_film": "Ga at 1.83 Å (4 O), Ga at 1.83 Å (5 O), Zn at 1.95 Å (4 O)", "moved_from_there_Å": 0.11, "spin_in_s,_p_and_d": {"r²SCAN": "0.006 0.055 0.000", "LAK": "0.006 0.058 0.000", "HSE06": "0.006 0.052 0.000"}, "isotropic_coupling_MHz": {"r²SCAN": -52.2, "LAK": -55.4, "HSE06": -52.3}, "principal_values_MHz": {"r²SCAN": [-40.7, -41.2, -74.6], "LAK": [-44.1, -44.4, -77.5], "HSE06": [-41.1, -41.5, -74.2]}}, {"nucleus": "¹⁷O of atom 98", "neighbours_(and_how_many_O_each_metal_has)": "Ga at 1.87 Å (4 O), Ga at 1.96 Å (3 O), Zn at 2.05 Å (4 O), Zn at 2.08 Å (4 O)", "from_the_defect_Å": 2.88, "in_the_perfect_film": "Ga at 1.86 Å (4 O), Ga at 1.96 Å (4 O), Zn at 2.01 Å (4 O), Zn at 2.11 Å (4 O)", "moved_from_there_Å": 0.05, "spin_in_s,_p_and_d": {"r²SCAN": "0.004 0.039 0.000", "LAK": "0.004 0.040 0.000", "HSE06": "0.004 0.039 0.000"}, "isotropic_coupling_MHz": {"r²SCAN": -35.6, "LAK": -37.1, "HSE06": -36.7}, "principal_values_MHz": {"r²SCAN": [-27.5, -27.6, -51.8], "LAK": [-29.3, -29.3, -52.6], "HSE06": [-28.6, -28.6, -53.0]}}, {"nucleus": "⁶⁷Zn of atom 46", "neighbours": "O at 1.85, 1.97 and 1.97 Å; nearest metal Ga at 2.71 Å", "from_the_defect_Å": 2.04, "in_the_perfect_film": "O at 1.90, 1.90, 2.02 and 2.06 Å; nearest metal Ga at 2.78 Å", "moved_from_there_Å": 0.17, "spin_in_s,_p_and_d": {"r²SCAN": "0.007 0.015 0.011", "LAK": "0.004 0.014 0.014", "HSE06": "0.007 0.016 0.009"}, "isotropic_coupling_MHz": {"r²SCAN": 28.2, "LAK": 17.1, "HSE06": 29.9}, "principal_values_MHz": {"r²SCAN": [22.9, 25.8, 35.9], "LAK": [11.3, 14.6, 25.5], "HSE06": [25.0, 27.2, 37.4]}}, {"nucleus": "⁶⁷Zn of atom 56", "neighbours": "O at 1.85, 1.95 and 1.96 Å; nearest metal Ga at 3.01 Å", "from_the_defect_Å": 2.14, "in_the_perfect_film": "O at 1.89, 1.95, 2.03 and 2.05 Å; nearest metal Ga at 2.99 Å", "moved_from_there_Å": 0.19, "spin_in_s,_p_and_d": {"r²SCAN": "0.000 0.010 0.015", "LAK": "-0.002 0.009 0.016", "HSE06": "0.001 0.011 0.012"}, "isotropic_coupling_MHz": {"r²SCAN": -3.0, "LAK": -10.2, "HSE06": 2.2}, "principal_values_MHz": {"r²SCAN": [4.2, -5.1, -8.1], "LAK": [-2.6, -12.4, -15.6], "HSE06": [-0.2, -2.5, 9.2]}}, {"nucleus": "⁶⁹Ga of atom 15", "neighbours": "O at 1.83, 1.84, 1.85 and 1.89 Å; nearest metal Zn at 2.98 Å", "from_the_defect_Å": 4.67, "in_the_perfect_film": "O at 1.83, 1.84, 1.85 and 1.88 Å; nearest metal Zn at 2.97 Å", "moved_from_there_Å": 0.04, "spin_in_s,_p_and_d": {"r²SCAN": "0.002 0.002 0.001", "LAK": "0.002 0.003 0.001", "HSE06": "0.002 0.002 0.001"}, "isotropic_coupling_MHz": {"r²SCAN": 39.3, "LAK": 36.7, "HSE06": 35.6}, "principal_values_MHz": {"r²SCAN": [36.9, 37.3, 43.9], "LAK": [34.1, 34.4, 41.6], "HSE06": [33.2, 33.6, 40.0]}}], "ESR_pattern's_standard_deviation_mT": {"whole": {"r²SCAN": 90.3, "LAK": 92.5, "HSE06": 92.9}, "without_the_nucleus_that_adds_most": {"r²SCAN": 2.2, "LAK": 2.0, "HSE06": 2.0}}, "run_times": ["r²SCAN single point with spin, and hyperfine couplings, in VASP (161 atoms): 1,880 s on 16 vCPUs (AMD EPYC).", "LAK single point with spin, and hyperfine couplings, in VASP (161 atoms): 1,505 s on 16 vCPUs (Intel Xeon).", "HSE06 single point with spin, and hyperfine couplings, in VASP (161 atoms): 2,393 s on 32 vCPUs (Intel Xeon)."]}